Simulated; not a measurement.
{"formula": "LaPuCd2Sb2O2", "space_group": "P4mm", "property": "Bader charges", "method": {"name": "r²SCAN, with Bader's analysis of the density", "program": "our DFT code", "known_error": "In our tests on over 100 crystals, our DFT code's and VASP's mean charges of an element differed by 0.01 e in the median, and by about 0.3 e at most, in perchlorates, where our DFT code's match a calculation with all the electrons."}, "notes": ["Sites are numbered by element in the order of the structure's list, and are given only where an element's atoms differ by 0.05 e or more.", "A Bader charge is not an oxidation state: in a salt it's usually smaller, and in an alloy it also counts how the atoms share the space.", "Our own script averages the atoms' charges, and gives any maximum of the density on a bond between two like atoms of a non-metal or metalloid to those atoms.", "The values leave out spin–orbit coupling.", "The remaining notes are on the crystal's structure and ground state.", "A partly filled 5f shell has several states in r²SCAN, and a calculation can end in one that is up to 0.1 eV per atom above the lowest, with another gap and another ranking of the magnetic orders.", "r²SCAN puts the filled 5f levels of plutonium too high and the empty ones too low, so the real gap may be much wider than r²SCAN's.", "The ground state's two gaps alone don't show whether spin–orbit coupling has inverted the bands.", "r²SCAN can choose the wrong magnetic order, or give one to a crystal that really has none."], "caution": "The crystal's structure or ground state is in some doubt; see the notes after the results.", "structure": {"cell": {"a": 4.322, "c": 9.72}, "sites": [["La", "1a", 0, 0, 0], ["Pu", "1b", 0.5, 0.5, 0.2192], ["Cd", "2c", 0.5, 0, 0.6127], ["Sb", "1a", 0, 0, 0.4149], ["Sb", "1b", 0.5, 0.5, 0.8152], ["O", "2c", 0.5, 0, 0.1182]], "relaxed_in": "r²SCAN", "starting_structure": "a calculated one from the Open Quantum Materials Database"}, "values": {"mean_charges_e": {"La": 1.99, "Pu": 1.96, "Cd": 0.3, "Sb": -0.91, "O": -1.36}, "charges_of_unlike_sites_e": {"Sb1": -0.84, "Sb2": -0.99}, "mean_basin_volumes_Å3": {"La": 20.8, "Pu": 21.1, "Cd": 20.9, "Sb": 35.4, "O": 13.6}}, "ground_state": {"method": "r²SCAN", "program": "our DFT code", "energy_above_hull_meV_per_atom": 32, "magnetic_order": "antiferromagnetic"}, "notes_on_the_results": {"notes": ["The remaining notes are on the crystal's structure and ground state.", "The ground state's moments on plutonium are the spins alone, without the orbital moments that spin–orbit coupling brings. The real moments on plutonium, and their order, may be quite different, or they may vanish."]}, "run_times": {"this_property": ["Our DFT code, r²SCAN single point with Bader charges (16 atoms, 256 k-points, spin-polarised): 87 s on 16 vCPUs (Intel Xeon)."]}}